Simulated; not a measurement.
{"formula": "Y6CoSn2", "space_group": "Imm2", "property": "orbital make-up of the electronic states", "method": {"name": "r²SCAN, with Löwdin's projections of the states", "program": "our DFT code", "known_error": "In our tests on 61 crystals, our DFT code and VASP agreed within 0.05 eV on a centre and 1 point on a share nine times in ten, but another choice of orbitals often changes a share by 10 to 60% of itself, and typically moves a centre by 0.1 eV, or by 0.3 for an early metal's d and 0.7 for a metal's p."}, "notes": ["Our DFT code projects the states on free atoms' orbitals, made orthogonal by Löwdin's method, and our own script averages over energy, so counts and shares are approximate.", "A shell's centre is the mean energy of the middle 80% of its filled states, over all its element's atoms, and its marks are the means around their 10% and 90% points. Its count includes its share of the bonds, so a formally empty shell has one too.", "Energies are from the Fermi level, and states are counted down to −12 eV, or −17 for Y 4d, Sn 5s and Sn 5p. A shell may have gaps between its marks, so its centre is a mean and needn't be a level. Weight in a distant band can pull a mark far out, and the centre too.", "Densities of states are of both spins, and are converged to about 5%, except beside narrow peaks and in dips. Those at the Fermi level are averaged over about 0.1 eV, so beside a steep edge they take in its tail.", "The rest of the states lies in shells that aren't named, such as most elements' outer s, or in no orbital, as between the atoms. Most metals' empty p shells aren't projected on, so their neighbours' counts and shares take in part of that weight.", "The d shell of Y is wide enough to take in part of the neighbours' states, so its weight in the filled states and at the Fermi level can be too high.", "These states are calculated without spin–orbit coupling, which would split Sn 5p.", "The remaining notes are on the crystal's structure and ground state.", "r²SCAN puts the magnetic metals Cr, Fe and Co too low in energy beside many of their compounds, so one that has been made can seem unstable, most of all where that element is among its competing phases.", "r²SCAN can give a metal moments that are too large, or that the real one lacks, and can choose the wrong order."], "caution": "The crystal's structure or ground state is in some doubt; see the notes after the results.", "values": {"filled_shells": {"Y 4d": {"electrons_per_atom": 2.0, "centre_eV": -1.43, "lower_mark_eV": -4.0, "upper_mark_eV": -0.3}, "Co 3d": {"electrons_per_atom": 7.8, "centre_eV": -1.84, "lower_mark_eV": -2.7, "upper_mark_eV": -0.8}, "Sn 5s": {"electrons_per_atom": 1.4, "centre_eV": -7.4, "lower_mark_eV": -7.9, "upper_mark_eV": -5.7}, "Sn 5p": {"electrons_per_atom": 3.3, "centre_eV": -1.99, "lower_mark_eV": -3.3, "upper_mark_eV": -0.6}}, "states_at_the_fermi_level_per_eV_per_atom": 0.39, "mean_states_per_eV_per_atom_in_ranges_from_the_fermi_level": {"−1.5 to 0 eV": 1.03, "−0.3 to 0 eV": 0.63, "0 to 0.3 eV": 0.56, "0 to 1.5 eV": 0.91}, "shares_at_the_fermi_level_percent": {"Y 4d": 69, "Sn 5p": 13, "Co 3d": 6, "Sn 5s": 1, "the rest": 11}, "states_at_the_fermi_level_per_eV_per_atom_of_its_element": {"Y 4d": 0.4, "Co 3d": 0.22, "Sn 5s": 0.009, "Sn 5p": 0.23}}, "structure": {"cell": {"a": 8.45, "b": 14.17, "c": 8.281}, "sites": [["Y", "2a", 0, 0, 0], ["Y", "2b", 0, 0.5, 0.4481], ["Y", "4c", 0.2346, 0, 0.6258], ["Y", "4d", 0, 0.2003, 0.5607], ["Y", "4d", 0, 0.2992, 0.0984], ["Y", "8e", 0.227, 0.3812, 0.7579], ["Co", "2a", 0, 0, 0.3662], ["Co", "2b", 0, 0.5, 0.9402], ["Sn", "8e", 0.2407, 0.1679, 0.8804]], "relaxed_in": "r²SCAN", "starting_structure": "a calculated one from the Alexandria database"}, "ground_state": {"method": "r²SCAN", "program": "our DFT code", "energy_above_hull_meV_per_atom": 52, "magnetic_order": "ferrimagnetic"}, "notes_on_the_results": {"notes": ["Within 1.5 eV of the Fermi level the density of states, per eV and atom and averaged over about 0.1 eV, is highest (1.57) at −1.00 eV. It stays above half of that from −1.58 to −0.18 eV, which reaches beyond those 1.5 eV. Within 1.5 eV of the Fermi level it is lowest (0.39) at the Fermi level.", "The remaining notes are on the crystal's structure and ground state.", "The crystal's relaxation began in space group P-62m with 9 atoms in the primitive cell, and didn't keep that symmetry.", "A non-collinear magnetic order, of which none was calculated, is likely to be lower.", "Against the structure on which the magnetic orders were first compared, the lowest one's relaxation shifts atoms by up to 0.48 Å."]}, "run_times": {"this_property": ["Our DFT code, r²SCAN single point with density of states (18 atoms, 5×5×5 k-mesh, 10×10×10 k-mesh for the density of states, spin-polarised): 6.1 min on 16 vCPUs (AMD EPYC)."]}}